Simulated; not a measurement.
{"material": "amorphous SiO₂/largely crystalline HfO₂ with an oxide layer of 50% Mo and 50% Tm", "family": "dipole layers between amorphous silica and largely crystalline hafnia", "design": {"dopant": "Mo", "codopant": "Tm", "share": 50}, "added_cations_1e14_per_cm2": {"Mo": 3.63, "Tm": 3.63}, "method": "Learned potentials made this structure. NEP89 quenched the two films, and PET-MAD relaxed them, and then, with every mass set to 25 u, melted the middle of the stack at 5000 K, held it at 3200 K for 4.5 ps, cooled it to 1400 K in 9 ps and then to 100 K, and relaxed it. r²SCAN in our DFT code at 500 eV (PAW, Γ point, dipole correction) then relaxed it for up to 12 steps, towards 0.12 eV/Å. Atoms tagged 0 stayed where the potentials put them, and those tagged 2 moved as one body. The undoped stacks' and crystalline oxides' values were calculated beforehand in our DFT code, with the same PAW files. A threshold shift is the vacuum step of a blank, which is the same stack with a layer of HfO₂, less this stack's. The learned potential is poor for open 4f shells, so it melted Lu in place of Tm, and only the DFT relaxation tells the two apart. There Tm is trivalent, with its 4f electrons held in the core, so their levels are left out of the gap.", "check_against_measurements": "This method missed its check: for six elements, differences between mean shifts were 0.32 V off, where 0.25 was allowed and predicting no change gives 0.44. That supports a large change's direction, and not its size. The other quantities are unchecked. No measured shift was compared for Mo. No measured shift was compared for Tm.", "limits": "There is no silicon channel, gate metal or fixed charge, and the layer was put at the interface by hand. The potentials have no explicit long-range electrostatics. PET-MAD's energies favour large dipoles more than r²SCAN's do, so it probably exaggerates differences between layers. The slab's free faces can set its gap. The melt's height is fixed by an assumed volume for each oxide, which the added thickness mostly repeats.", "note": "This is one small glass. Its step scatters from glass to glass by 0.6 to 1.2 V, depending on the layer, so only the mean of many is a prediction. A state's shares are as our DFT code divides it among the atoms, and another division would give other shares.", "caution": "Some of these results are doubtful; see the notes after them.", "zero_of_the_shifts": "The blank only adds HfO₂ to HfO₂, which should shift nothing, yet its vacuum step lies 0.26 ± 0.05 V from that of the stack with no layer, for an unknown cause. So the zero of these shifts is unsure by about that much, and those from the blank were mostly more negative than the measured ones. This layer's mean shift is negative from the blank and positive from the stack with no layer, so the calculation doesn't show which way it moves a threshold.", "threshold_shift_of_all_cells_V": {"mean": -0.023, "standard_error": 0.073, "cells": 126, "mean_from_the_stack_with_no_layer": 0.239}, "r2SCAN": {"vacuum_step_hafnia_less_silica_eV": -1.424, "slab_gap_eV": 2.705, "highest_filled_state_shares": {"Si": 0.05, "O": 0.94, "Hf": 0.0, "Mo": 0.0, "Tm": 0.0}, "lowest_empty_state_shares": {"Si": 0.0, "O": 0.37, "Hf": 0.02, "Mo": 0.58, "Tm": 0.03}, "threshold_shift_V": -0.429, "largest_force_left_eV_per_angstrom": 0.085, "dopants": {"Mo": {"effective_coordination_number": 4.56, "oxygen_bond_angstrom": 1.829, "share_of_its_oxygens_on_Si": 0.1, "share_of_its_oxygens_on_Hf": 0.55}, "Tm": {"effective_coordination_number": 5.77, "oxygen_bond_angstrom": 2.228, "share_of_its_oxygens_on_Si": 0.28, "share_of_its_oxygens_on_Hf": 0.44}}, "Si_O_Si_bridges": 45, "oxygens_on_one_Si": 6, "O_O_bonds": 0}, "structure_from_the_learned_potentials": {"cell_angstrom": [10.5, 10.5, 30.0], "elements": "Si Si Si O O O O O Si O O O O O O O O O Si O Si O O O Si O O O O O Si O Si O O Si Si O Si Si Si O O O Si O O O Si O O Si O Si Si O O O O O O O O Si O O O Si Si O Si Si Hf O O Hf Hf O Hf O O O O O O Hf O Hf O Hf Hf O O Hf Hf O O O O Hf O O Hf O O O O Hf Hf Hf O Hf O O O O O Hf O O O O O Hf O Hf Hf O Hf O O O Hf O Hf O O O O O Hf O O O O Mo O O Tm O O O O Mo O O O O O O O Tm Mo Mo O O O Tm O Tm", "tags": "10100011001001011011010010101011010110001111011001101101000110010101100012212221222112122222121212221112112111221111212111212122111122222121112111111111111111111111111111", "positions_angstrom": [[5.096, 9.494, 10.66], [5.356, 6.507, 5.924], [5.518, 1.63, 9.245], [4.18, 5.397, 5.762], [1.628, 4.806, 5.691], [1.114, 8.47, 7.858], [4.738, 2.558, 10.31], [3.25, 3.516, 12.218], [8.049, 5.33, 6.135], [6.78, 2.412, 8.588], [9.071, 1.896, 13.611], [6.089, 2.103, 6.071], [2.906, 4.525, 7.987], [2.126, 2.742, 9.864], [0.042, 10.028, 6.059], [8.049, 3.45, 11.641], [4.447, 5.35, 13.463], [6.75, 5.894, 5.33], [2.881, 5.614, 9.236], [7.237, 9.936, 14.217], [1.043, 8.726, 6.265], [5.492, 8.126, 9.85], [2.514, 9.02, 5.706], [9.442, 9.755, 8.392], [0.796, 1.837, 9.494], [4.476, 9.098, 7.61], [5.436, 9.588, 12.251], [7.927, 3.803, 6.644], [1.74, 9.421, 12.506], [8.487, 1.21, 6.84], [9.343, 3.856, 10.773], [1.165, 0.504, 10.301], [0.017, 8.71, 9.015], [10.455, 4.502, 11.771], [3.513, 2.834, 6.05], [2.303, 10.288, 11.241], [7.784, 2.483, 12.903], [0.571, 7.324, 5.605], [4.574, 1.642, 6.423], [4.758, 7.742, 8.444], [3.285, 2.456, 11.007], [3.476, 9.516, 10.434], [5.876, 0.217, 9.93], [3.085, 1.087, 11.826], [0.358, 5.767, 6.044], [9.976, 2.544, 10.086], [0.695, 8.773, 10.455], [5.62, 6.753, 7.506], [9.351, 6.058, 8.57], [1.455, 5.787, 10.033], [8.94, 4.923, 9.639], [4.083, 9.208, 6.029], [3.946, 5.347, 10.493], [0.904, 5.788, 11.576], [9.804, 0.37, 7.263], [9.566, 7.429, 9.317], [4.896, 7.964, 5.304], [0.142, 5.61, 7.665], [4.504, 1.344, 8.028], [4.863, 1.131, 18.865], [6.977, 7.885, 17.461], [0.369, 1.413, 7.967], [4.37, 0.25, 5.605], [3.705, 5.097, 12.091], [9.456, 5.36, 5.309], [2.215, 5.707, 12.528], [3.315, 7.041, 8.61], [0.344, 8.65, 12.055], [6.011, 0.167, 13.352], [8.207, 6.273, 7.456], [3.06, 4.377, 6.363], [7.349, 2.369, 7.052], [6.23, 7.665, 19.384], [9.876, 5.262, 24.639], [6.38, 8.069, 24.695], [8.118, 0.121, 20.509], [1.13, 9.22, 24.264], [9.878, 0.012, 24.641], [8.127, 3.969, 24.268], [5.393, 9.136, 15.925], [1.128, 7.75, 22.873], [1.127, 5.226, 22.681], [2.877, 5.262, 24.635], [10.073, 7.375, 17.104], [2.73, 3.878, 20.514], [2.878, 1.386, 23.165], [0.756, 0.407, 18.552], [8.13, 9.219, 24.268], [6.375, 2.819, 24.696], [6.377, 1.383, 23.17], [1.128, 3.97, 24.263], [8.126, 2.498, 22.882], [2.915, 1.336, 17.177], [2.879, 6.636, 23.165], [8.161, 5.173, 20.557], [4.637, 10.475, 22.683], [1.234, 2.849, 18.223], [2.879, 8.072, 24.69], [4.634, 5.226, 22.683], [4.629, 3.97, 24.266], [2.513, 4.894, 16.756], [9.926, 3.87, 20.271], [1.2, 10.309, 20.479], [8.129, 7.749, 22.879], [9.954, 0.776, 21.074], [9.881, 6.279, 21.115], [8.127, 5.223, 22.685], [2.821, 7.666, 19.336], [10.2, 9.235, 17.86], [3.069, 2.453, 19.062], [4.631, 7.75, 22.877], [9.876, 1.384, 23.168], [2.942, 9.171, 20.789], [6.343, 2.206, 16.824], [8.625, 9.648, 16.328], [6.405, 3.938, 20.744], [8.127, 10.474, 22.686], [6.41, 2.59, 19.262], [6.378, 5.26, 24.642], [9.825, 2.008, 16.688], [8.757, 9.361, 19.152], [4.543, 8.925, 18.886], [1.127, 10.475, 22.681], [9.622, 3.103, 18.406], [9.881, 8.071, 24.691], [4.659, 10.278, 20.446], [4.632, 9.22, 24.266], [1.126, 2.499, 22.874], [1.029, 5.118, 20.615], [6.347, 1.257, 20.96], [6.449, 9.245, 20.609], [4.306, 3.397, 15.426], [6.38, 6.633, 23.169], [4.629, 2.5, 22.876], [9.878, 6.635, 23.167], [6.379, 0.01, 24.644], [2.88, 0.012, 24.634], [7.985, 6.574, 19.193], [2.876, 2.822, 24.689], [1.549, 2.579, 15.203], [4.562, 5.014, 20.539], [2.841, 1.177, 20.679], [9.879, 2.821, 24.693], [0.899, 8.581, 19.467], [6.988, 3.398, 14.064], [1.23, 6.143, 16.887], [8.213, 1.617, 19.107], [2.865, 6.411, 21.051], [8.35, 6.023, 17.197], [5.041, 0.831, 14.449], [6.486, 4.997, 16.321], [0.14, 7.055, 12.184], [2.227, 7.626, 17.239], [1.113, 1.582, 16.577], [10.128, 4.821, 17.328], [1.044, 6.044, 15.114], [0.686, 10.424, 15.948], [7.623, 7.18, 15.072], [4.597, 6.43, 19.124], [9.658, 9.386, 12.775], [6.722, 1.345, 12.474], [4.767, 0.578, 16.517], [6.023, 3.507, 15.592], [7.118, 8.659, 15.802], [7.838, 4.1, 18.576], [6.319, 6.424, 21.063], [4.658, 3.677, 18.885], [9.396, 0.049, 14.421], [1.476, 6.011, 18.939], [2.607, 4.561, 14.6]]}, "structure_after_r2SCAN": {"cell_angstrom": [10.5, 10.5, 30.0], "elements": "Si Si Si O O O O O Si O O O O O O O O O Si O Si O O O Si O O O O O Si O Si O O Si Si O Si Si Si O O O Si O O O Si O O Si O Si Si O O O O O O O O Si O O O Si Si O Si Si Hf O O Hf Hf O Hf O O O O O O Hf O Hf O Hf Hf O O Hf Hf O O O O Hf O O Hf O O O O Hf Hf Hf O Hf O O O O O Hf O O O O O Hf O Hf Hf O Hf O O O Hf O Hf O O O O O Hf O O O O Mo O O Tm O O O O Mo O O O O O O O Tm Mo Mo O O O Tm O Tm", "tags": "10100011001001011011010010101011010110001111011001101101000110010101100012212221222112122222121212221112112111221111212111212122111122222121112111111111111111111111111111", "positions_angstrom": [[5.105, 9.49, 10.62], [5.356, 6.507, 5.924], [5.528, 1.616, 9.239], [4.18, 5.397, 5.762], [1.628, 4.806, 5.691], [1.114, 8.47, 7.858], [4.754, 2.521, 10.329], [3.174, 3.527, 12.141], [8.049, 5.33, 6.135], [6.78, 2.412, 8.588], [9.118, 1.923, 13.463], [6.089, 2.103, 6.071], [2.906, 4.525, 7.987], [2.152, 2.685, 9.809], [0.042, 10.028, 6.059], [8.033, 3.46, 11.568], [4.533, 5.248, 13.363], [6.75, 5.894, 5.33], [2.889, 5.61, 9.216], [7.375, 9.822, 13.998], [1.043, 8.726, 6.265], [5.496, 8.107, 9.844], [2.514, 9.02, 5.706], [9.442, 9.755, 8.392], [0.794, 1.816, 9.495], [4.476, 9.098, 7.61], [5.414, 9.549, 12.214], [7.927, 3.803, 6.644], [1.814, 9.359, 12.475], [8.487, 1.21, 6.84], [9.365, 3.861, 10.763], [1.128, 0.499, 10.343], [0.017, 8.71, 9.015], [10.491, 4.496, 11.76], [3.513, 2.834, 6.05], [2.315, 10.273, 11.219], [7.786, 2.445, 12.794], [0.571, 7.324, 5.605], [4.574, 1.642, 6.423], [4.758, 7.742, 8.444], [3.28, 2.423, 10.976], [3.493, 9.565, 10.363], [5.909, 0.194, 9.889], [3.076, 1.076, 11.829], [0.358, 5.767, 6.044], [9.993, 2.551, 10.079], [0.773, 8.737, 10.416], [5.62, 6.753, 7.506], [9.351, 6.058, 8.57], [1.466, 5.764, 10.009], [8.96, 4.929, 9.636], [4.083, 9.208, 6.029], [3.99, 5.317, 10.424], [0.937, 5.786, 11.556], [9.804, 0.37, 7.263], [9.563, 7.434, 9.316], [4.896, 7.964, 5.304], [0.142, 5.61, 7.665], [4.504, 1.344, 8.028], [4.897, 0.978, 18.622], [7.048, 7.698, 17.107], [0.369, 1.413, 7.967], [4.37, 0.25, 5.605], [3.752, 5.09, 12.016], [9.456, 5.36, 5.309], [2.286, 5.751, 12.457], [3.315, 7.041, 8.61], [0.403, 8.628, 12.016], [6.096, 0.098, 13.273], [8.207, 6.273, 7.456], [3.06, 4.377, 6.363], [7.349, 2.369, 7.052], [6.302, 7.492, 19.006], [9.936, 5.07, 24.295], [6.439, 7.877, 24.35], [8.199, -0.064, 20.164], [1.19, 9.028, 23.919], [9.938, -0.18, 24.296], [8.187, 3.778, 23.924], [5.498, 8.785, 15.44], [1.188, 7.558, 22.529], [1.186, 5.034, 22.337], [2.937, 5.071, 24.29], [10.05, 7.113, 16.856], [2.773, 3.696, 20.199], [2.938, 1.195, 22.82], [0.901, 0.153, 18.255], [8.19, 9.027, 23.924], [6.435, 2.628, 24.351], [6.437, 1.191, 22.826], [1.187, 3.778, 23.918], [8.185, 2.307, 22.537], [3.021, 1.104, 16.902], [2.939, 6.445, 22.82], [8.228, 4.978, 20.204], [4.696, 10.284, 22.338], [1.29, 2.624, 17.903], [2.939, 7.881, 24.346], [4.693, 5.035, 22.339], [4.688, 3.778, 23.921], [2.518, 4.757, 16.493], [9.99, 3.691, 19.902], [1.265, 10.086, 20.175], [8.188, 7.558, 22.534], [10.026, 0.597, 20.729], [9.929, 6.093, 20.77], [8.187, 5.031, 22.34], [2.856, 7.481, 18.951], [10.306, 8.976, 17.548], [3.117, 2.272, 18.784], [4.69, 7.559, 22.532], [9.936, 1.192, 22.823], [3.055, 8.96, 20.393], [6.318, 1.95, 16.684], [8.718, 9.392, 16.06], [6.469, 3.776, 20.419], [8.187, 10.282, 22.341], [6.468, 2.419, 18.946], [6.437, 5.068, 24.298], [9.891, 1.674, 16.399], [8.852, 9.173, 18.832], [4.621, 8.861, 18.388], [1.186, 10.284, 22.336], [9.682, 2.885, 18.045], [9.941, 7.88, 24.347], [4.734, 10.098, 20.129], [4.691, 9.028, 23.921], [1.186, 2.307, 22.529], [1.078, 4.934, 20.28], [6.414, 1.067, 20.642], [6.502, 9.062, 20.228], [4.213, 3.172, 15.226], [6.439, 6.442, 22.824], [4.688, 2.309, 22.531], [9.937, 6.443, 22.822], [6.438, -0.182, 24.299], [2.939, -0.179, 24.289], [8.008, 6.361, 18.84], [2.936, 2.631, 24.344], [1.581, 2.316, 14.931], [4.621, 4.868, 20.195], [2.895, 0.982, 20.398], [9.938, 2.63, 24.348], [0.925, 8.344, 19.232], [6.946, 3.282, 13.953], [1.194, 5.969, 16.576], [8.264, 1.426, 18.792], [2.919, 6.233, 20.698], [8.31, 5.75, 16.825], [5.233, 0.741, 14.47], [6.346, 4.725, 16.184], [0.157, 7.044, 12.163], [2.134, 7.536, 16.907], [1.231, 1.308, 16.322], [10.138, 4.58, 16.97], [0.964, 5.797, 14.83], [0.815, 10.147, 15.702], [7.748, 6.881, 14.748], [4.641, 6.305, 18.772], [9.729, 9.432, 12.667], [6.767, 1.267, 12.356], [4.848, 0.092, 16.512], [5.92, 3.225, 15.443], [7.236, 8.398, 15.411], [7.896, 3.89, 18.236], [6.352, 6.262, 20.709], [4.695, 3.512, 18.591], [9.462, 0.089, 14.34], [1.521, 5.834, 18.61], [2.582, 4.323, 14.373]]}, "notes_on_the_results": {"known_limit": "Where our DFT code holds a lanthanide's 4f shell in the core, it uses pslibrary's PAW files with an added f projector. That projector was set by agreement with VASP, so a repeat in VASP isn't wholly independent. "}, "run_times": ["melt and quench of 2 cells with the learned potential PET-MAD, 64 runs (170 atoms): 2,460 to 6,256 s each on 4 vCPUs (AMD EPYC, Intel Xeon).", "r²SCAN relaxation in our DFT code, 127 runs (170 atoms): 142 to 1,276 s each on 16 vCPUs (AMD EPYC, Intel Xeon).", "HSE06 single point in our DFT code, 4 runs (170 atoms): 620 to 1,234 s each on 16 vCPUs (AMD EPYC, Intel Xeon)."]}